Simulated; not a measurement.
{"formula": "BaMg2Sn2", "space_group": "P4/nmm", "property": "surface energy and work function", "of": {"face": "(0 0 1)", "terminations": ["Ba, with Sn at 1.50 Å, 2 Mg at 3.10 Å, Sn at 4.73 Å and Ba at 6.10 Å beneath it as cut", "Mg, with 2 Sn at 1.60 Å beneath it as cut"]}, "method": {"name": "r²SCAN on a slab", "program": "dft", "known_error": "In our r²SCAN tests, work functions were 0.2 eV too low on average and up to 0.7 (37 faces of 16 crystals), and five elements' mean surface energies within 21% of measurement; compounds' are untested."}, "notes": ["The surface stress is rough: in our test on one face of a metal, it went from 0.8 to 1.9 N/m with the mesh and the thickness.", "The cut breaks 16.5 Ba–Mg (3.72 Å), 16.5 Ba–Sn (3.82 Å) and 4.1 Mg–Sn (2.83 Å) bonds per nm², for the two new faces together.", "The slab's two sides differ, so its energy and stress are their means, and any pair of numbers is in the order of the terminations.", "The slab is bare and stoichiometric. A learned potential (PET-OMat) chose its cut and starting positions, from which r²SCAN relaxed it, with its middle held. A reconstruction may have been missed, and no other thickness was tried.", "The values leave out spin–orbit coupling."], "structure": {"origin_choice": 2, "cell": {"a": 4.918, "c": 24.321}, "sites": [["Ba", "2c", 0.25, 0.25, 0.1287], ["Ba", "2c", 0.25, 0.25, 0.6205], ["Mg", "2a", 0.75, 0.25, 0], ["Mg", "2c", 0.25, 0.25, 0.4342], ["Mg", "4f", 0.75, 0.25, 0.2519], ["Sn", "2b", 0.75, 0.25, 0.5], ["Sn", "2c", 0.25, 0.25, 0.3179], ["Sn", "2c", 0.25, 0.25, 0.8151], ["Sn", "2c", 0.25, 0.25, 0.9341]], "relaxed_in": "r²SCAN", "starting_structure": "a calculated one from the Materials Project", "slab": {"atoms": 20, "thickness_A": 24.3, "surface_cell": {"a": 4.92, "b": 4.92, "gamma": 90.0}}}, "values": {"mean_surface_energy_J_per_m2": 0.77, "work_function_eV": [1.71, 2.71], "mean_tensile_surface_stress_averaged_over_directions_N_per_m": 0.3, "outer_atoms_move_out_from_slab_middle_A": [{"Ba": -0.37}, {"Mg": -0.14}]}, "ground_state": {"method": "r²SCAN", "program": "dft", "energy_above_hull_meV_per_atom": 0, "magnetic_order": "none"}, "notes_on_the_results": {"notes": ["Another cut of this face gives 0.78 J/m², as the mean of its two sides."]}, "run_times": {"this_property": ["The learned potential PET-OMat, first guess at the structure, which DFT may not use (20 atoms): 7 s on 4 vCPUs (Intel Xeon).", "The learned potential PET-OMat, screening and relaxations of candidate slabs, 3 runs (at most 112 atoms): from 29 s (1 face) to 3.7 min (15 faces) on 16 vCPUs (AMD EPYC), summing to 5.0 min.", "r²SCAN relaxation in a fixed cell, 4 runs (cell with vacuum): from 35 s (20 atoms, 64 k-points, 5 steps) to 5.1 min (80 atoms, 8 k-points, 9 steps) on 16 vCPUs (Intel Xeon), summing to 11 min.", "r²SCAN single point, 8 runs: from 20 s (20 atoms, 363 k-points) to 4.1 min (80 atoms, 22 k-points, cell with vacuum) on 16 vCPUs (Intel Xeon), summing to 11 min.", "Together these used 7.2 vCPU-hours.", "These runs were for 4 cuts of its faces together."]}}